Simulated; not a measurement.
{"formula": "MnCoB", "space_group": "Pmma", "property": "magnetocrystalline anisotropy and orbital moments", "method": {"name": "r²SCAN with spin–orbit coupling, in the projected form, by second variation, summed by tetrahedra, without the spins' canting", "program": "dft", "known_error": "On 20 ferromagnetic metals in our tests, given their measured structures and orders, it had the measured easy direction for 16 and the anisotropy constant within a factor of two for 10, but another order can reverse its sign. r²SCAN has no unique form for spins that can tilt. On 60 random magnets with small cells, in the DFT code but with smearing, older PAW data and coarser k-meshes, the spin–orbit part in its multicollinear form, which we trust less, differed from the projected form's by a median of 21%, and had the other sign for 6."}, "notes": ["The anisotropy field is 2K/M, the magnetic hardness is √(K/μ₀M²), and the bound on the energy product is for a coercivity as large as that field.", "The anisotropy is for 0 K, and includes the dipolar energy. We haven't tested the orbital moments against measurements.", "An element's sites are numbered as they come in the structure.", "The remaining notes are on the crystal's structure and ground state.", "r²SCAN can give a metal moments that are too large, or that the real one lacks, and can choose the wrong order."], "structure": {"cell": {"a": 9.985, "b": 2.904, "c": 5.754}, "sites": [["Mn", "2e", 0.25, 0, 0.1522], ["Mn", "4i", 0.047, 0, 0.7706], ["Co", "2f", 0.25, 0.5, 0.8062], ["Co", "4j", 0.1226, 0.5, 0.4281], ["B", "2e", 0.25, 0, 0.5525], ["B", "4j", 0.0865, 0.5, 0.0546]], "relaxed_in": "r²SCAN", "starting_structure": "a calculated one from the Alexandria database"}, "values": {"anisotropy_constant_MJ_per_m3": 0.35, "anisotropy_energy_meV_per_magnetic_atom": 0.031, "easy_axis": "a", "hard_axis": "c", "direction_is_clear_of_the_k_point_error": true, "anisotropy_field_T": 0.54, "magnetic_hardness_parameter": 0.4, "bound_on_the_energy_product_kJ_per_m3": 478, "spin_magnetisation_T": 1.65, "orbital_moments_μB": {"spins along a": {"Mn1": 0.015, "Mn2": 0.009, "Co1": 0.035, "Co2": 0.042}, "spins along b": {"Mn1": 0.015, "Mn2": 0.015, "Co1": 0.034, "Co2": 0.036}}}, "ground_state": {"method": "r²SCAN", "program": "dft", "energy_above_hull_meV_per_atom": 0, "magnetic_order": "ferromagnetic"}, "notes_on_the_results": {"notes": ["Spin–orbit coupling is added to the collinear state by second variation. In r²SCAN the spin moments within atomic spheres are Mn1 2.96, Mn2 2.82, Co1 1.28, Co2 1.26, B1 −0.13, B2 −0.17 μB. The magnetic atoms are taken to be those of Mn1, Mn2, Co1 and Co2.", "The easiest direction is a. Spins along b cost 0.0307 meV per magnetic atom more, and along c, the hardest, 0.0379. The barrier between the first two is K = 0.354 MJ/m³, to within about 0.018 from the k-points and how they are summed.", "In meV per magnetic atom, the energy along b less that along a is made of +0.0291 from spin–orbit coupling in second variation with smearing, +0.0032 from removing the smearing and −0.0016 from the dipolar fields between the atoms (without a sample's shape). Half the change in each element's spin–orbit energy is Mn +0.0287, Co +0.0004, B −0.0001. That splits what two elements cause together equally between them, and would add up to the first part if second order were exact.", "Orbital moments are means over a site's atoms, projected on orthogonalised (Löwdin) atomic orbitals, in second variation, and positive where parallel to the atom's spin.", "The dipolar part is summed over the spin density of the run without spin–orbit coupling. It leaves out each atom's field on itself, taking an atom to be all the points that lie nearest to it. With touching spheres as the atoms, it would be −0.0017 meV per magnetic atom, in place of −0.0016.", "In its projected form, r²SCAN sees the spin density only along the direction that is being tested, so a tilt of the spins away from that direction has no exchange field. Symmetry lets the spins cant when they lie along some of these directions. The projected form leaves out the energy of that canting, which can exceed the whole anisotropy, and reverse its sign.", "The finest k-mesh has 2,048 points. The directions' energies are summed on it by tetrahedra, which have no smearing but converge more slowly with the k-mesh. The density, the spin and orbital moments and the elements' shares have a Gaussian smearing of 0.1 eV. The PAW data and the cutoff, of 561 eV, are the defaults of the DFT code."]}, "run_times": {"this_property": ["r²SCAN single point (18 atoms, 256 k-points, spin-polarised): 35 s on 8 vCPUs (Intel Xeon).", "NumPy and SciPy, dipolar sum over the spin density: 8 s on 8 vCPUs (Intel Xeon).", "r²SCAN single point with force-theorem magnetic anisotropy, continued from the converged state, 2 runs (18 atoms, 256 k-points, spin-polarised): 99 s and 5.8 min (2,048-point k-mesh for the non-self-consistent bands) on 8 vCPUs (Intel Xeon).", "Together these used 65 vCPU-minutes."]}}